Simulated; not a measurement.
{"formula": "TlAuPaTe4", "space_group": "P2_1/m", "property": "orbital make-up of the electronic states", "method": {"name": "r²SCAN+rVV10, with Löwdin's projections of the states", "program": "our DFT code", "known_error": "In our tests on 61 crystals, our DFT code and VASP agreed within 0.05 eV on a centre and 1 point on a share nine times in ten, but another choice of orbitals often changes a share by 10 to 60% of itself, and typically moves a centre by 0.1 eV, or by 0.3 for an early metal's d and 0.7 for a metal's p."}, "notes": ["Our DFT code projects the states on free atoms' orbitals, made orthogonal by Löwdin's method, and our own script averages over energy, so counts and shares are approximate.", "A shell's centre is the mean energy of the middle 80% of its filled states, over all its element's atoms, and its marks are the means around their 10% and 90% points. Its count includes its share of the bonds, so a formally empty shell has one too.", "Energies are from the Fermi level, and states are counted down to −12 eV, or −17 for Tl 6s, Tl 6p, Pa 6d, Te 5s and Te 5p. A shell may have gaps between its marks, so its centre is a mean and needn't be a level. Weight in a distant band can pull a mark far out, and the centre too.", "In reality the 5f states of Pa are much changed by spin–orbit coupling and by correlation, which are left out, so their figures are only a rough guide.", "Densities of states are of both spins, and are converged to about 5%, except beside narrow peaks and in dips. Those at the Fermi level are averaged over about 0.1 eV, so beside a steep edge they take in its tail.", "The rest of the states lies in shells that aren't named, such as most elements' outer s, or in no orbital, as between the atoms. Most metals' empty p shells aren't projected on, so their neighbours' counts and shares take in part of that weight.", "The d shell of Pa is wide enough to take in part of the neighbours' states, so its weight in the filled states and at the Fermi level can be too high.", "These states are calculated without spin–orbit coupling, which would split Au 5d, Te 5p and Tl 6p.", "The remaining notes are on the crystal's structure and ground state.", "Few compounds of Pa have been made, so a missing competing phase is likelier than usual.", "DFT can miss strong correlation in the 5f bands of protactinium, so the real states at the Fermi level may be quite different."], "values": {"filled_shells": {"Tl 6s": {"electrons_per_atom": 1.9, "centre_eV": -5.56, "lower_mark_eV": -6.8, "upper_mark_eV": -2.3}, "Tl 6p": {"electrons_per_atom": 1.1, "centre_eV": null, "lower_mark_eV": null, "upper_mark_eV": -1.4}, "Au 5d": {"electrons_per_atom": 9.6, "centre_eV": -4.82, "lower_mark_eV": -5.8, "upper_mark_eV": -2.6}, "Pa 6d": {"electrons_per_atom": 2.9, "centre_eV": null, "lower_mark_eV": null, "upper_mark_eV": -1.4}, "Pa 5f": {"electrons_per_atom": 1.8, "centre_eV": -1.5, "lower_mark_eV": -3.7, "upper_mark_eV": -0.3}, "Te 5s": {"electrons_per_atom": 1.7, "centre_eV": -11.46, "lower_mark_eV": -12.7, "upper_mark_eV": -7.4}, "Te 5p": {"electrons_per_atom": 4.2, "centre_eV": -2.98, "lower_mark_eV": -5.8, "upper_mark_eV": -1.1}}, "states_at_the_fermi_level_per_eV_per_atom": 0.23, "mean_states_per_eV_per_atom_in_ranges_from_the_fermi_level": {"−1.5 to 0 eV": 0.52, "−0.3 to 0 eV": 0.14, "0 to 0.3 eV": 0.93, "0 to 1.5 eV": 1.4}, "shares_at_the_fermi_level_percent": {"Pa 5f": 71, "Te 5p": 19, "Pa 6d": 4, "Au 5d": 2, "Tl 6p": 2, "Te 5s": 1, "the rest": 2}, "states_at_the_fermi_level_per_eV_per_atom_of_its_element": {"Tl 6s": 0.001, "Tl 6p": 0.025, "Au 5d": 0.026, "Pa 6d": 0.061, "Pa 5f": 1.15, "Te 5s": 0.004, "Te 5p": 0.076}}, "structure": {"cell": {"a": 7.567, "b": 6.232, "c": 9.784, "beta": 111.84}, "sites": [["Tl", "2e", 0.2161, 0.25, 0.0576], ["Au", "2e", 0.7237, 0.25, 0.6881], ["Pa", "2e", 0.2781, 0.25, 0.5646], ["Te", "2e", 0.5578, 0.25, 0.8821], ["Te", "2e", 0.5572, 0.25, 0.3912], ["Te", "4f", 0.0369, 0.508, 0.7087]], "relaxed_in": "r²SCAN+rVV10", "starting_structure": "a calculated one from the Alexandria database"}, "ground_state": {"method": "r²SCAN+rVV10", "program": "our DFT code", "energy_above_hull_meV_per_atom": 32, "magnetic_order": "none"}, "notes_on_the_results": {"notes": ["Part of Tl 6p lies far down, among the s bands, which pull its lower mark down to −11.8 eV, and can pull its centre too, which comes out at −4.57 eV, so neither is given as a value.", "Part of Pa 6d lies far down, among the s bands, which pull its lower mark down to −11.1 eV, and can pull its centre too, which comes out at −4.02 eV, so neither is given as a value.", "Within 1.5 eV of the Fermi level the density of states, per eV and atom and averaged over about 0.1 eV, is highest (3.41) at +0.50 eV. It stays above half of that from +0.23 to +0.88 eV. Within 1.5 eV of the Fermi level it is lowest (0.12) at −0.25 eV.", "The remaining notes are on the crystal's structure and ground state.", "Spin–orbit coupling takes the ground state's density of states at the Fermi level from 0.23 to 0.39 per eV per atom."]}, "run_times": {"this_property": ["Our DFT code, r²SCAN+rVV10 single point with density of states (14 atoms, 120 k-points, 880-point k-mesh for the density of states): 2.8 min on 16 vCPUs (Intel Xeon)."]}}